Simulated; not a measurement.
{"material": "amorphous CaO on InAlAs₂", "family": "amorphous insulators on silicon, germanium and other cubic channels", "design": {"channel": "InAlAs2", "host": "Ca", "guest": null, "share": 0.3, "nitrogen": 0}, "what": "one periodic stack of amorphous CaO and InAlAs₂(001), with two interfaces", "formula": "Al24Ca77In24As40O89", "method": "A stack is periodic, with two abrupt interfaces on InAlAs₂(001), and has no native oxide, interlayer, hydrogen or fixed charge. Both of the channel's faces end in Al and In. The insulator has just enough extra anions to take the electrons of the faces' cut bonds. The channel is an unstrained, ordered cell of eight atoms, and not a random alloy. The insulator was melted and quenched between the faces by the learned potential PET-MAD, with every mass set to 25 u, under restraints that keep the channel whole, its back bonds free of anions, the anions apart and the film unpolarised. Then r²SCAN relaxed it for up to about eight steps at one k-point, with the channel's inner planes held, and lined up the two sides by the potentials at their atoms. The insulator's edges are medians over 6 cells of the glass alone, which PET-MAD quenched and r²SCAN relaxed. They are from PBE0 with 1/ε∞ of exact exchange, in one snapshot of PET-MAD's zero-point and 300 K vibrations. The channel's edges are HSE06's at r²SCAN's lattice, with the valence edge raised as spin–orbit coupling raises r²SCAN's. The code is our DFT code, but for the channel's lattice and spin–orbit shift and the glass's ε∞, which are VASP's.", "check_against_measurements": {"summary": "This method failed its check, against internal photoemission from one group on 12 channels and photoemission from seven groups on silicon. Between channels, a change in the insulator's conduction edge over the channel's valence edge was 0.68 eV off (root mean square), where 0.5 was allowed and predicting no change gives 0.70. A change of insulator was 0.69 eV off for electrons, against 0.64, and 0.87 for holes, against 0.92. Without silica, both were about twice as far off as predicting no change. Against internal photoemission, the conduction edges of insulators other than silica lay 0.5 eV too low on silicon, on average, and 0.5 eV too high on germanium. Barriers for holes were 0.7 eV too high on average, and Al₂O₃'s and HfO₂'s on silicon 0.9 to 2.3 eV too high. Nine of the alloy channels weren't compared, SiGe among them. The channel's gap, which the barrier for electrons subtracts, is unchecked, as are the density, the permittivity and the bonds.", "properties": {}}, "caveats": ["The potential feels no long-range field, and it sets where the ions near the interface end up, and so the interface's dipole. Melting eight pairs again in r²SCAN moved their mean barriers by up to 0.7 eV, and the standard errors leave that out.", "A stack has a gap if r²SCAN gives it over 0.3 eV at its one k-point. The others are averaged in, and the mean is unsound if they are the majority.", "By our own rule, a cell is partly crystallised if its cations' strongest Bragg peak is over half a perfect crystal's. Glassy ones have 0.15 to 0.4 of it, and some lie between.", "The hybrid's gaps of these glasses can miss those of real films by about 2 eV either way. Silica's is 9.9 eV against a measured 8.9 (Afanas'ev and Stesmans, 2000)."], "this_stack": {"electron_barrier_ev": 0.725, "hole_barrier_ev": 2.682, "r2scan_gap_at_one_k_point_ev": 1.44}, "mean_of_all_stacks": {"electron_barrier_ev": 1.301, "hole_barrier_ev": 2.106, "percent_with_a_gap": 100.0}, "partly_crystallised": false, "strongest_bragg_peak_of_the_cations": 0.275, "mean_atom_of_the_channel_faces": {"bonds_to_insulator_anions": 2.25, "bonds_to_insulator_cations": 0.25, "bonds_along_the_face": 0.0, "share_with_under_four_bonds": 0.0}, "largest_force_left_ev_angstrom": 0.065, "quench_ps": 13.8, "structure_from_learned_potential": {"lattice_angstrom": [[11.771, 0.0, 0.0], [0.0, 11.771, 0.0], [0.0, 0.0, 38.089]], "sites_fractional": [["Al", 0.0139, 0.018, 0.3865], ["In", 0.2232, 0.2356, 0.403], ["Al", 0.9931, 0.4937, 0.3904], ["In", 0.2749, 0.7818, 0.378], ["Al", 0.4955, 0.9883, 0.381], ["In", 0.7632, 0.292, 0.3884], ["Al", 0.548, 0.4744, 0.4048], ["In", 0.7298, 0.7185, 0.3981], ["As", 0.119, 0.3689, 0.3531], ["As", 0.3806, 0.1378, 0.3502], ["As", 0.1102, 0.8837, 0.3454], ["As", 0.3988, 0.6216, 0.3522], ["As", 0.6099, 0.3807, 0.3469], ["As", 0.8879, 0.1372, 0.348], ["As", 0.6263, 0.8632, 0.3472], ["As", 0.8846, 0.6303, 0.3512], ["Al", 0.0065, 0.2542, 0.3096], ["In", 0.2568, 0.0099, 0.3087], ["Al", 0.9964, 0.7488, 0.309], ["In", 0.2543, 0.5023, 0.3129], ["Al", 0.4978, 0.2501, 0.3092], ["In", 0.7531, 0.0013, 0.309], ["Al", 0.4998, 0.7479, 0.3098], ["In", 0.7529, 0.5051, 0.3096], ["As", 0.1142, 0.125, 0.2704], ["As", 0.3858, 0.375, 0.2704], ["As", 0.1142, 0.625, 0.2704], ["As", 0.3858, 0.875, 0.2704], ["As", 0.6142, 0.125, 0.2704], ["As", 0.8858, 0.375, 0.2704], ["As", 0.6142, 0.625, 0.2704], ["As", 0.8858, 0.875, 0.2704], ["Al", 0.0, 0.0, 0.2318], ["In", 0.25, 0.25, 0.2318], ["Al", 0.0, 0.5, 0.2318], ["In", 0.25, 0.75, 0.2318], ["Al", 0.5, 0.0, 0.2318], ["In", 0.75, 0.25, 0.2318], ["Al", 0.5, 0.5, 0.2318], ["In", 0.75, 0.75, 0.2318], ["As", 0.1142, 0.375, 0.1931], ["As", 0.3858, 0.125, 0.1931], ["As", 0.1142, 0.875, 0.1931], ["As", 0.3858, 0.625, 0.1931], ["As", 0.6142, 0.375, 0.1931], ["As", 0.8858, 0.125, 0.1931], ["As", 0.6142, 0.875, 0.1931], ["As", 0.8858, 0.625, 0.1931], ["Al", 0.0, 0.25, 0.1545], ["In", 0.25, 0.0, 0.1545], ["Al", 0.0, 0.75, 0.1545], ["In", 0.25, 0.5, 0.1545], ["Al", 0.5, 0.25, 0.1545], ["In", 0.75, 0.0, 0.1545], ["Al", 0.5, 0.75, 0.1545], ["In", 0.75, 0.5, 0.1545], ["As", 0.1142, 0.125, 0.1159], ["As", 0.3858, 0.375, 0.1159], ["As", 0.1142, 0.625, 0.1159], ["As", 0.3858, 0.875, 0.1159], ["As", 0.6142, 0.125, 0.1159], ["As", 0.8858, 0.375, 0.1159], ["As", 0.6142, 0.625, 0.1159], ["As", 0.8858, 0.875, 0.1159], ["Al", 0.9995, 0.0018, 0.0808], ["In", 0.2546, 0.2501, 0.0753], ["Al", 0.9955, 0.5018, 0.0755], ["In", 0.2576, 0.7446, 0.0784], ["Al", 0.5067, 0.9954, 0.075], ["In", 0.7448, 0.2534, 0.0767], ["Al", 0.4978, 0.5013, 0.0759], ["In", 0.752, 0.7447, 0.0746], ["As", 0.1186, 0.3848, 0.0371], ["As", 0.39, 0.1174, 0.0362], ["As", 0.1115, 0.8717, 0.0465], ["As", 0.3926, 0.634, 0.0356], ["As", 0.6061, 0.3716, 0.0365], ["As", 0.8888, 0.1222, 0.0423], ["As", 0.6284, 0.8743, 0.0308], ["As", 0.8781, 0.6152, 0.0325], ["Al", 0.021, 0.2286, 0.0047], ["In", 0.2252, 0.0037, 0.0062], ["Al", 0.0091, 0.7555, 0.0029], ["In", 0.2229, 0.5428, 0.9995], ["Al", 0.4988, 0.2429, 0.9949], ["In", 0.822, 0.9589, 0.0007], ["Al", 0.5253, 0.7347, 0.9902], ["In", 0.7198, 0.5031, 0.9926], ["O", 0.2049, 0.0189, 0.4963], ["O", 0.7866, 0.0306, 0.9523], ["O", 0.6894, 0.8274, 0.5146], ["O", 0.7273, 0.5369, 0.5851], ["O", 0.8912, 0.8324, 0.8066], ["O", 0.7607, 0.1207, 0.718], ["Ca", 0.5305, 0.4835, 0.5864], ["Ca", 0.9421, 0.6912, 0.7762], ["Ca", 0.4578, 0.4947, 0.9477], ["Ca", 0.4716, 0.7746, 0.5251], ["O", 0.1597, 0.5609, 0.4972], ["O", 0.153, 0.3267, 0.4508], ["O", 0.6407, 0.372, 0.4266], ["Ca", 0.7528, 0.0086, 0.4035], ["Ca", 0.7594, 0.2424, 0.8364], ["O", 0.348, 0.0816, 0.5922], ["Ca", 0.8023, 0.023, 0.8956], ["O", 0.6077, 0.8489, 0.7785], ["Ca", 0.0336, 0.2241, 0.8672], ["Ca", 0.8832, 0.2758, 0.6909], ["Ca", 0.6772, 0.6873, 0.555], ["Ca", 0.4675, 0.7385, 0.4369], ["Ca", 0.6495, 0.0221, 0.7623], ["O", 0.1454, 0.2767, 0.5411], ["Ca", 0.7606, 0.2089, 0.4853], ["O", 0.6614, 0.3608, 0.5072], ["O", 0.7298, 0.6222, 0.6782], ["Ca", 0.4656, 0.9566, 0.6963], ["O", 0.5448, 0.2895, 0.5901], ["O", 0.5647, 0.3631, 0.7444], ["O", 0.4304, 0.4055, 0.8113], ["O", 0.9966, 0.1617, 0.6512], ["Ca", 0.0522, 0.6227, 0.6686], ["Ca", 0.4365, 0.82, 0.7999], ["Ca", 0.995, 0.9859, 0.8224], ["Ca", 0.341, 0.6929, 0.6096], ["Ca", 0.5396, 0.0624, 0.8575], ["O", 0.5819, 0.8243, 0.5855], ["O", 0.1012, 0.0996, 0.4142], ["Ca", 0.9947, 0.6147, 0.4757], ["O", 0.547, 0.0851, 0.6566], ["O", 0.1996, 0.2344, 0.8385], ["Ca", 0.3379, 0.337, 0.8603], ["O", 0.8837, 0.2923, 0.5817], ["Ca", 0.0266, 0.7632, 0.4159], ["O", 0.2864, 0.5684, 0.9495], ["Ca", 0.7983, 0.419, 0.5447], ["O", 0.4657, 0.8072, 0.9545], ["O", 0.0824, 0.0277, 0.5829], ["O", 0.4165, 0.339, 0.6798], ["O", 0.1235, 0.6859, 0.9852], ["Ca", 0.0718, 0.3926, 0.5026], ["Ca", 0.5056, 0.4699, 0.4872], ["Ca", 0.1372, 0.2114, 0.785], ["Ca", 0.8189, 0.8171, 0.4724], ["O", 0.0157, 0.806, 0.4794], ["Ca", 0.8265, 0.7867, 0.6993], ["O", 0.1739, 0.0223, 0.7973], ["O", 0.1478, 0.2067, 0.9158], ["O", 0.9457, 0.2842, 0.9703], ["Ca", 0.7272, 0.0136, 0.6689], ["Ca", 0.3151, 0.5587, 0.5319], ["O", 0.9294, 0.1699, 0.8152], ["O", 0.9759, 0.6772, 0.7189], ["O", 0.6448, 0.858, 0.6934], ["O", 0.8457, 0.6642, 0.4394], ["O", 0.4276, 0.8762, 0.4778], ["O", 0.4192, 0.8248, 0.6507], ["O", 0.8977, 0.4672, 0.4973], ["O", 0.2135, 0.7944, 0.4301], ["O", 0.3273, 0.4945, 0.587], ["Ca", 0.4368, 0.2181, 0.6334], ["Ca", 0.8726, 0.2005, 0.7611], ["O", 0.4059, 0.9304, 0.8473], ["O", 0.5683, 0.0622, 0.414], ["Ca", 0.0001, 0.166, 0.5488], ["O", 0.3385, 0.1646, 0.4391], ["O", 0.5439, 0.7038, 0.8399], ["O", 0.0746, 0.5726, 0.4194], ["O", 0.755, 0.0425, 0.6057], ["Ca", 0.0373, 0.9981, 0.4708], ["Ca", 0.2967, 0.0263, 0.7496], ["O", 0.3868, 0.3434, 0.5167], ["Ca", 0.2578, 0.2149, 0.4904], ["O", 0.8369, 0.3751, 0.7448], ["O", 0.4134, 0.312, 0.9645], ["Ca", 0.7129, 0.7573, 0.8142], ["Ca", 0.7186, 0.2293, 0.6107], ["O", 0.4216, 0.429, 0.4243], ["Ca", 0.2208, 0.7605, 0.489], ["O", 0.9495, 0.1643, 0.4916], ["Ca", 0.594, 0.7323, 0.6451], ["O", 0.7013, 0.406, 0.947], ["Ca", 0.6984, 0.4482, 0.7773], ["O", 0.7608, 0.6342, 0.7639], ["O", 0.1242, 0.1375, 0.9893], ["Ca", 0.5521, 0.2752, 0.9155], ["Ca", 0.4938, 0.2389, 0.4175], ["Ca", 0.7705, 0.4883, 0.4523], ["O", 0.4898, 0.0898, 0.7399], ["O", 0.2266, 0.2872, 0.6306], ["O", 0.2321, 0.0612, 0.6894], ["Ca", 0.2686, 0.7674, 0.9549], ["O", 0.9102, 0.919, 0.6699], ["O", 0.4112, 0.1709, 0.8865], ["Ca", 0.2956, 0.3089, 0.5719], ["Ca", 0.9346, 0.0099, 0.6189], ["Ca", 0.3428, 0.7194, 0.6976], ["O", 0.2373, 0.9634, 0.9518], ["O", 0.3723, 0.8512, 0.74], ["O", 0.9651, 0.3839, 0.891], ["Ca", 0.0378, 0.0448, 0.6979], ["Ca", 0.7852, 0.4908, 0.6374], ["O", 0.296, 0.2573, 0.7547], ["O", 0.4757, 0.4345, 0.8933], ["O", 0.4611, 0.596, 0.7237], ["Ca", 0.8503, 0.532, 0.716], ["Ca", 0.7894, 0.4218, 0.8936], ["Ca", 0.2501, 0.5115, 0.4427], ["Ca", 0.4979, 0.8104, 0.8858], ["O", 0.8923, 0.403, 0.4104], ["Ca", 0.5876, 0.2232, 0.7042], ["O", 0.6404, 0.0913, 0.5137], ["Ca", 0.1929, 0.0954, 0.6287], ["O", 0.2989, 0.7728, 0.5509], ["O", 0.7287, 0.2099, 0.8932], ["Ca", 0.0718, 0.3682, 0.9357], ["O", 0.6073, 0.6031, 0.4195], ["O", 0.229, 0.629, 0.6574], ["O", 0.9916, 0.0278, 0.881], ["O", 0.6831, 0.8539, 0.4332], ["Ca", 0.5395, 0.2412, 0.5338], ["Ca", 0.9795, 0.2432, 0.4367], ["Ca", 0.4774, 0.2342, 0.7821], ["O", 0.947, 0.8611, 0.9781], ["Ca", 0.2411, 0.2481, 0.6999], ["O", 0.7125, 0.3331, 0.6625], ["Ca", 0.3932, 0.4404, 0.7544], ["O", 0.626, 0.9428, 0.8945], ["Ca", 0.3036, 0.9755, 0.4447], ["Ca", 0.6006, 0.7217, 0.7355], ["O", 0.5961, 0.6169, 0.9752], ["Ca", 0.6894, 0.9636, 0.5554], ["Ca", 0.5949, 0.9774, 0.9524], ["Ca", 0.4801, 0.9601, 0.6136], ["O", 0.9333, 0.9383, 0.4165], ["Ca", 0.0591, 0.043, 0.9375], ["Ca", 0.2585, 0.0598, 0.8524], ["O", 0.9592, 0.4553, 0.6621], ["Ca", 0.541, 0.5113, 0.8455], ["O", 0.7965, 0.1755, 0.4291], ["O", 0.5225, 0.5926, 0.5371], ["Ca", 0.3055, 0.1623, 0.9396], ["O", 0.4906, 0.5735, 0.6382], ["O", 0.7161, 0.4306, 0.8365], ["O", 0.6278, 0.1405, 0.8093], ["O", 0.0328, 0.1973, 0.7307], ["Ca", 0.0314, 0.3229, 0.6216], ["Ca", 0.5572, 0.475, 0.6873], ["O", 0.4022, 0.8902, 0.3988], ["Ca", 0.3175, 0.4635, 0.6449], ["Ca", 0.2364, 0.9683, 0.5525], ["Ca", 0.7718, 0.2243, 0.9573], ["Ca", 0.5856, 0.9683, 0.4705], ["O", 0.38, 0.627, 0.4765], ["O", 0.5833, 0.1602, 0.9676]]}, "structure_after_r2scan": {"lattice_angstrom": [[11.771, 0.0, 0.0], [0.0, 11.771, 0.0], [0.0, 0.0, 38.089]], "sites_fractional": [["Al", 0.01, 0.015, 0.386], ["In", 0.2193, 0.2322, 0.4028], ["Al", 0.9883, 0.4917, 0.39], ["In", 0.2694, 0.7812, 0.3781], ["Al", 0.4911, 0.9869, 0.3813], ["In", 0.7559, 0.2896, 0.3885], ["Al", 0.5398, 0.4734, 0.4049], ["In", 0.7233, 0.7187, 0.3978], ["As", 0.1171, 0.3674, 0.3534], ["As", 0.3774, 0.1371, 0.3503], ["As", 0.1068, 0.8819, 0.3449], ["As", 0.396, 0.6216, 0.3526], ["As", 0.6053, 0.3792, 0.3471], ["As", 0.8851, 0.1371, 0.3482], ["As", 0.6235, 0.8632, 0.3474], ["As", 0.8806, 0.6299, 0.3512], ["Al", 0.005, 0.2529, 0.3097], ["In", 0.2549, 0.0077, 0.3087], ["Al", 0.9942, 0.7467, 0.3089], ["In", 0.2534, 0.5012, 0.3131], ["Al", 0.4959, 0.2479, 0.3092], ["In", 0.752, 0.0003, 0.3091], ["Al", 0.4976, 0.7468, 0.3098], ["In", 0.7506, 0.5025, 0.3098], ["As", 0.1142, 0.125, 0.2704], ["As", 0.3858, 0.375, 0.2704], ["As", 0.1142, 0.625, 0.2704], ["As", 0.3858, 0.875, 0.2704], ["As", 0.6142, 0.125, 0.2704], ["As", 0.8858, 0.375, 0.2704], ["As", 0.6142, 0.625, 0.2704], ["As", 0.8858, 0.875, 0.2704], ["Al", 0.0, 0.0, 0.2318], ["In", 0.25, 0.25, 0.2318], ["Al", 0.0, 0.5, 0.2318], ["In", 0.25, 0.75, 0.2318], ["Al", 0.5, 0.0, 0.2318], ["In", 0.75, 0.25, 0.2318], ["Al", 0.5, 0.5, 0.2318], ["In", 0.75, 0.75, 0.2318], ["As", 0.1142, 0.375, 0.1931], ["As", 0.3858, 0.125, 0.1931], ["As", 0.1142, 0.875, 0.1931], ["As", 0.3858, 0.625, 0.1931], ["As", 0.6142, 0.375, 0.1931], ["As", 0.8858, 0.125, 0.1931], ["As", 0.6142, 0.875, 0.1931], ["As", 0.8858, 0.625, 0.1931], ["Al", 0.0, 0.25, 0.1545], ["In", 0.25, 0.0, 0.1545], ["Al", 0.0, 0.75, 0.1545], ["In", 0.25, 0.5, 0.1545], ["Al", 0.5, 0.25, 0.1545], ["In", 0.75, 0.0, 0.1545], ["Al", 0.5, 0.75, 0.1545], ["In", 0.75, 0.5, 0.1545], ["As", 0.1142, 0.125, 0.1159], ["As", 0.3858, 0.375, 0.1159], ["As", 0.1142, 0.625, 0.1159], ["As", 0.3858, 0.875, 0.1159], ["As", 0.6142, 0.125, 0.1159], ["As", 0.8858, 0.375, 0.1159], ["As", 0.6142, 0.625, 0.1159], ["As", 0.8858, 0.875, 0.1159], ["Al", 0.9995, 0.0015, 0.0803], ["In", 0.2532, 0.2508, 0.0756], ["Al", 0.9961, 0.5011, 0.075], ["In", 0.2575, 0.7448, 0.0785], ["Al", 0.5069, 0.9944, 0.0749], ["In", 0.7454, 0.2528, 0.077], ["Al", 0.4984, 0.5005, 0.0757], ["In", 0.7531, 0.7433, 0.0746], ["As", 0.1192, 0.3839, 0.0363], ["As", 0.3868, 0.1161, 0.0369], ["As", 0.1094, 0.8686, 0.046], ["As", 0.3923, 0.6337, 0.0357], ["As", 0.6042, 0.3678, 0.0366], ["As", 0.8877, 0.1222, 0.042], ["As", 0.6277, 0.8726, 0.0315], ["As", 0.8778, 0.6133, 0.032], ["Al", 0.0192, 0.2285, 0.0044], ["In", 0.2221, 0.0032, 0.0064], ["Al", 0.0082, 0.7544, 0.0019], ["In", 0.2243, 0.5428, 0.9987], ["Al", 0.494, 0.2395, 0.9953], ["In", 0.8202, 0.9572, 0.0009], ["Al", 0.5246, 0.7324, 0.9909], ["In", 0.7171, 0.4995, 0.9926], ["O", 0.1987, 0.0151, 0.4966], ["O", 0.7831, 0.0273, 0.9525], ["O", 0.6836, 0.8203, 0.5148], ["O", 0.719, 0.5296, 0.585], ["O", 0.8846, 0.8254, 0.8047], ["O", 0.7546, 0.1087, 0.7173], ["Ca", 0.522, 0.4732, 0.5853], ["Ca", 0.9358, 0.682, 0.7751], ["Ca", 0.4595, 0.4908, 0.9474], ["Ca", 0.4618, 0.7649, 0.5243], ["O", 0.1505, 0.555, 0.4977], ["O", 0.1449, 0.3224, 0.451], ["O", 0.6322, 0.3728, 0.4276], ["Ca", 0.7478, 0.0073, 0.4038], ["Ca", 0.7541, 0.2328, 0.836], ["O", 0.3386, 0.069, 0.5921], ["Ca", 0.798, 0.0184, 0.8959], ["O", 0.6011, 0.838, 0.7773], ["Ca", 0.0287, 0.2163, 0.8664], ["Ca", 0.876, 0.2645, 0.69], ["Ca", 0.6688, 0.6788, 0.5545], ["Ca", 0.4586, 0.7346, 0.4366], ["Ca", 0.6438, 0.0121, 0.7623], ["O", 0.1329, 0.2743, 0.5423], ["Ca", 0.7534, 0.2049, 0.4858], ["O", 0.65, 0.3516, 0.5093], ["O", 0.7199, 0.6081, 0.6779], ["Ca", 0.462, 0.9426, 0.6969], ["O", 0.5327, 0.2789, 0.59], ["O", 0.559, 0.3519, 0.7438], ["O", 0.4236, 0.3952, 0.8106], ["O", 0.9888, 0.1502, 0.6501], ["Ca", 0.0456, 0.6088, 0.668], ["Ca", 0.4309, 0.8137, 0.7997], ["Ca", 0.9901, 0.976, 0.8222], ["Ca", 0.3332, 0.6809, 0.6096], ["Ca", 0.5346, 0.0556, 0.8579], ["O", 0.5736, 0.8139, 0.5857], ["O", 0.0974, 0.0962, 0.4141], ["Ca", 0.987, 0.6112, 0.4759], ["O", 0.5379, 0.0716, 0.6566], ["O", 0.1952, 0.227, 0.8378], ["Ca", 0.3328, 0.3281, 0.8605], ["O", 0.8735, 0.2852, 0.5814], ["Ca", 0.0206, 0.7604, 0.4158], ["O", 0.2913, 0.5716, 0.9491], ["Ca", 0.7895, 0.4128, 0.5444], ["O", 0.4662, 0.8065, 0.9551], ["O", 0.0737, 0.0189, 0.5822], ["O", 0.4101, 0.3267, 0.6795], ["O", 0.1215, 0.6827, 0.984], ["Ca", 0.061, 0.3872, 0.5024], ["Ca", 0.4986, 0.462, 0.4869], ["Ca", 0.132, 0.2022, 0.7845], ["Ca", 0.8136, 0.8146, 0.4725], ["O", 0.0101, 0.8024, 0.4798], ["Ca", 0.8192, 0.7736, 0.6978], ["O", 0.1695, 0.0144, 0.7973], ["O", 0.1406, 0.2048, 0.9154], ["O", 0.9412, 0.2809, 0.9699], ["Ca", 0.7191, 0.0024, 0.6681], ["Ca", 0.306, 0.5517, 0.5318], ["O", 0.9247, 0.1598, 0.8145], ["O", 0.9676, 0.6642, 0.7178], ["O", 0.6383, 0.8451, 0.6925], ["O", 0.8403, 0.6634, 0.4392], ["O", 0.421, 0.8714, 0.4781], ["O", 0.4111, 0.8114, 0.6513], ["O", 0.8874, 0.4638, 0.4969], ["O", 0.2075, 0.793, 0.4303], ["O", 0.3183, 0.4866, 0.5868], ["Ca", 0.427, 0.2051, 0.6333], ["Ca", 0.8685, 0.1883, 0.7602], ["O", 0.402, 0.9229, 0.8472], ["O", 0.5625, 0.0595, 0.4149], ["Ca", 0.9914, 0.1584, 0.5484], ["O", 0.3327, 0.1628, 0.4399], ["O", 0.5396, 0.6957, 0.8397], ["O", 0.068, 0.5691, 0.42], ["O", 0.7483, 0.0331, 0.6054], ["Ca", 0.0327, 0.9942, 0.47], ["Ca", 0.2876, 0.0155, 0.7486], ["O", 0.3771, 0.3372, 0.5169], ["Ca", 0.2474, 0.2109, 0.4904], ["O", 0.8309, 0.362, 0.744], ["O", 0.4097, 0.3087, 0.9645], ["Ca", 0.7073, 0.7481, 0.8132], ["Ca", 0.7085, 0.2195, 0.6099], ["O", 0.4138, 0.4266, 0.4246], ["Ca", 0.2138, 0.7542, 0.4887], ["O", 0.9436, 0.1596, 0.4913], ["Ca", 0.5852, 0.7196, 0.6444], ["O", 0.6953, 0.4017, 0.947], ["Ca", 0.6933, 0.4365, 0.7768], ["O", 0.7549, 0.6231, 0.7634], ["O", 0.1219, 0.1365, 0.9888], ["Ca", 0.5454, 0.267, 0.9158], ["Ca", 0.4892, 0.2364, 0.4187], ["Ca", 0.766, 0.4886, 0.4504], ["O", 0.483, 0.0778, 0.7399], ["O", 0.2193, 0.2771, 0.6305], ["O", 0.222, 0.0504, 0.6886], ["Ca", 0.2697, 0.7681, 0.9556], ["O", 0.9022, 0.9074, 0.6687], ["O", 0.4051, 0.1633, 0.8866], ["Ca", 0.2863, 0.3022, 0.5717], ["Ca", 0.9271, 0.9982, 0.6181], ["Ca", 0.332, 0.7086, 0.6978], ["O", 0.2338, 0.9627, 0.9518], ["O", 0.3628, 0.8402, 0.7401], ["O", 0.9555, 0.3756, 0.889], ["Ca", 0.0289, 0.0336, 0.6969], ["Ca", 0.777, 0.4783, 0.6367], ["O", 0.2893, 0.2488, 0.7536], ["O", 0.4723, 0.4257, 0.8928], ["O", 0.4522, 0.5849, 0.7228], ["Ca", 0.8421, 0.5189, 0.7153], ["Ca", 0.7794, 0.4112, 0.893], ["Ca", 0.2416, 0.5053, 0.443], ["Ca", 0.4958, 0.8036, 0.8859], ["O", 0.8869, 0.4005, 0.4097], ["Ca", 0.5795, 0.2117, 0.7037], ["O", 0.6341, 0.0839, 0.5139], ["Ca", 0.1833, 0.086, 0.6282], ["O", 0.2907, 0.7629, 0.5512], ["O", 0.7219, 0.2039, 0.8931], ["Ca", 0.0613, 0.3654, 0.9341], ["O", 0.601, 0.6021, 0.4196], ["O", 0.2218, 0.6165, 0.6573], ["O", 0.9878, 0.0214, 0.8809], ["O", 0.6789, 0.8525, 0.4337], ["Ca", 0.5282, 0.2308, 0.5337], ["Ca", 0.9731, 0.2389, 0.4356], ["Ca", 0.4705, 0.2236, 0.7817], ["O", 0.9447, 0.8605, 0.9775], ["Ca", 0.2297, 0.2374, 0.6992], ["O", 0.7045, 0.321, 0.662], ["Ca", 0.3882, 0.4283, 0.7532], ["O", 0.6231, 0.937, 0.8944], ["Ca", 0.2983, 0.973, 0.4447], ["Ca", 0.5937, 0.7086, 0.7349], ["O", 0.5952, 0.6146, 0.9754], ["Ca", 0.6789, 0.9554, 0.5557], ["Ca", 0.5915, 0.9734, 0.9524], ["Ca", 0.469, 0.947, 0.6141], ["O", 0.9289, 0.9362, 0.4163], ["Ca", 0.0534, 0.0385, 0.9379], ["Ca", 0.2544, 0.0522, 0.8522], ["O", 0.951, 0.4428, 0.6613], ["Ca", 0.5346, 0.5023, 0.8447], ["O", 0.7885, 0.175, 0.4296], ["O", 0.5144, 0.5844, 0.5368], ["Ca", 0.2974, 0.16, 0.9403], ["O", 0.4829, 0.561, 0.6373], ["O", 0.7077, 0.4194, 0.8359], ["O", 0.6214, 0.1308, 0.809], ["O", 0.0281, 0.1868, 0.7297], ["Ca", 0.0239, 0.3122, 0.6203], ["Ca", 0.5499, 0.4636, 0.6863], ["O", 0.3975, 0.8885, 0.3989], ["Ca", 0.3119, 0.4525, 0.6447], ["Ca", 0.2279, 0.9582, 0.5523], ["Ca", 0.7661, 0.2205, 0.9586], ["Ca", 0.5791, 0.963, 0.4705], ["O", 0.3719, 0.6234, 0.4771], ["O", 0.5786, 0.1562, 0.968]]}, "definitions": "The barrier for holes is the channel's valence edge less the insulator's, and that for electrons is the insulator's conduction edge less the channel's. By our own rule, the glass's valence edge passes over one filled level for every 20 anions, which in oxides usually puts it 0.2 to 0.7 eV under the highest, and with nitrogen can put it further. Its conduction edge passes over up to as many empty levels that are spread over fewer than ten atoms.", "run_times": ["r²SCAN and HSE06 on the channel's crystal in our DFT code (8 atoms): 322 s on 16 vCPUs (Intel Xeon).", "melt, quench and vibrations of the glass with PET-MAD, 6 runs (112 atoms): 1,870 to 2,284 s each on 4 vCPUs (AMD EPYC).", "r²SCAN relaxation of the glass in our DFT code, 6 runs (112 atoms): 133 to 741 s each on 16 vCPUs (AMD EPYC).", "levels of the glass in our DFT code, once with HSE06 and twice with dielectric-dependent PBE0, 6 runs (112 atoms): 326 to 710 s each on 16 vCPUs (AMD EPYC, Intel Xeon).", "melt and quench of the insulator on the channel with PET-MAD, 10 runs (254 atoms): 543 to 1,262 s each on 16 vCPUs (AMD EPYC, Intel Xeon).", "r²SCAN relaxation of the stack in our DFT code, 10 runs (254 atoms): 312 to 1,123 s each on 16 vCPUs (AMD EPYC, Intel Xeon)."]}